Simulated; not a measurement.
{"formula": "FrTlI2", "space_group": "R-3m", "property": "spin–orbit splittings at the band edges", "method": {"name": "r²SCAN with spin–orbit coupling", "program": "dft", "known_error": "In our tests on 11 semiconductors with no atom heavier than tellurium, r²SCAN's split-off energies were typically 5% under the measured ones (in Carrier and Wei, arXiv:cond-mat/0403409), while its gaps are usually too narrow, and its spin splittings have had only one test against measurement (Sakano et al., arXiv:1205.3005)."}, "notes": ["The bands, and so the gap, were made self-consistent with spin–orbit coupling, with no atom moved.", "The crystal has an inversion, which with time reversal keeps every level twofold, so no band's spins are split.", "Coordinates of k are in the reciprocal axes of the conventional cell.", "The remaining notes are on the crystal's structure and ground state.", "Nearly all the compounds of Fr from which the hull is built are copies of like elements' compounds, so a missing competing phase is likelier than usual.", "Without spin–orbit coupling, the gap in r²SCAN+rVV10 of a halide of Tl or Pb is typically about 10% too narrow.", "With spin–orbit coupling a gap in r²SCAN+rVV10 is usually too narrow, so it needn't be nearer the real one than the gap without."], "values": {"r²SCAN_gap_without_the_coupling_eV": 3.29, "r²SCAN_gap_with_the_coupling_eV": 2.96, "valence_top_at": "near k = (0.26, 0.26, 1.5)", "conduction_bottom_at": "zone-boundary point k = (0, 0, 1.5)", "valence_spin_splitting_meV": 0, "valence_spin_splitting_coefficient_α_eV_Å": 0, "conduction_spin_splitting_meV": 0, "conduction_spin_splitting_coefficient_α_eV_Å": 0}, "structure": {"cell": {"a": 5.172, "c": 25.951}, "sites": [["Fr", "3a", 0, 0, 0], ["Tl", "3b", 0, 0, 0.5], ["I", "6c", 0, 0, 0.2391]], "relaxed_in": "r²SCAN+rVV10", "starting_structure": "a guess, made by putting other elements into another crystal's structure, with its cell estimated from like compounds, by learned potentials and a fit to DFT's volumes"}, "ground_state": {"method": "r²SCAN+rVV10", "program": "dft", "energy_above_hull_meV_per_atom": 53, "magnetic_order": "none"}, "notes_on_the_results": {"notes": ["Without the coupling, neither edge is a threefold level that lies clear of the other bands, so no split-off energy is given."]}, "run_times": {"this_property": ["r²SCAN single point, 2 runs (4 atoms): 6 s (49 k-points) and 8 s (196 k-points) on 4 vCPUs (Intel Xeon).", "r²SCAN single point with band energies, 2 runs (4 atoms, 49 k-points): 8 s (bands at 17 k-points) and 10 s (bands at 36 k-points) on 4 vCPUs (Intel Xeon).", "r²SCAN+SOC single point with band energies (4 atoms, 49 k-points, with a search for the band edges over many further k-points): 1.9 min on 16 vCPUs (Intel Xeon).", "Together these used 33 vCPU-minutes."]}}